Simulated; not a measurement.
{"material": "amorphous As₃₆Se₆₄", "nominal_atomic_percent": {"As": 36.0, "Se": 64.0}, "how_its_cells_were_made": "A learned potential (a NEP) cooled 6 melts of about 100 atoms (starting temperature 1200 K) at 0.7 K/ps, under 0.3 GPa, and another, PET-MAD, annealed them. VASP, in r²SCAN+rVV10 without spin, then relaxed each glass's atoms and volume at 0 K. The melts were cooled under a load, which was chosen to bring six trial glasses near their measured densities. So fast a quench leaves more disorder than a real glass has, and the composition may really crystallise or unmix.", "cell": "Number 6 of 6. One cell's values scatter about the glass's.", "atoms_in_the_cell": {"As": 36, "Se": 64}, "structure": {"method": "A learned potential's quench, last relaxed in r²SCAN+rVV10 by our DFT code.", "cubic_cell_side_angstrom": 14.507, "positions_angstrom": {"As": [[4.65, 4.24, 7.83], [0.28, 4.28, 12.3], [3.36, 3.3, 3.09], [6.29, 10.75, 4.98], [6.5, 2.84, 10.92], [0.84, 1.51, 10.49], [13.0, 2.56, 3.84], [6.65, 2.63, 0.19], [9.67, 10.1, 4.27], [3.63, 8.38, 4.83], [12.83, 14.37, 0.32], [0.22, 13.35, 7.95], [12.17, 10.55, 7.54], [4.37, 9.95, 10.07], [9.03, 0.36, 5.08], [8.74, 5.36, 13.0], [4.9, 14.28, 2.49], [6.94, 10.55, 12.55], [10.09, 8.45, 0.27], [13.63, 4.27, 1.09], [3.46, 12.74, 6.28], [10.53, 7.74, 9.68], [1.6, 13.01, 14.14], [6.31, 2.57, 4.78], [3.29, 6.42, 10.09], [14.45, 9.75, 0.21], [9.77, 13.59, 10.03], [1.15, 7.21, 2.59], [7.32, 0.7, 8.45], [10.16, 12.69, 2.36], [12.33, 7.79, 3.31], [4.9, 11.23, 0.92], [13.23, 14.24, 6.23], [0.74, 2.54, 6.51], [9.45, 13.17, 13.62], [6.66, 8.19, 1.21]], "Se": [[3.39, 6.03, 5.35], [2.78, 13.26, 10.02], [2.19, 7.8, 8.48], [6.76, 9.65, 10.32], [9.0, 4.62, 9.11], [0.3, 12.75, 12.09], [3.49, 1.4, 1.49], [8.92, 3.27, 14.22], [11.73, 12.43, 13.84], [10.98, 8.35, 5.26], [12.39, 7.0, 8.26], [5.64, 13.44, 0.33], [6.79, 3.82, 6.82], [13.94, 3.46, 10.17], [13.6, 0.2, 11.52], [9.61, 0.45, 12.02], [6.01, 8.34, 4.76], [11.65, 9.5, 1.76], [4.3, 12.02, 11.33], [9.25, 11.2, 12.21], [3.51, 8.26, 11.62], [13.04, 1.74, 7.52], [13.67, 8.92, 8.48], [5.45, 6.24, 8.97], [5.72, 1.52, 12.73], [3.45, 2.28, 5.19], [3.24, 8.35, 2.43], [9.72, 1.01, 8.5], [6.94, 14.37, 6.18], [12.66, 7.16, 12.38], [3.86, 14.26, 8.15], [0.01, 2.2, 2.01], [10.28, 10.04, 8.97], [1.85, 2.46, 12.5], [1.44, 11.55, 6.87], [5.63, 4.25, 3.12], [8.78, 6.87, 8.29], [12.99, 9.41, 12.7], [7.13, 10.51, 1.67], [4.9, 10.92, 6.96], [11.66, 4.06, 2.44], [14.41, 8.93, 3.75], [0.69, 0.59, 5.06], [6.99, 8.27, 13.3], [14.46, 12.95, 1.43], [8.74, 2.65, 4.36], [0.6, 7.46, 0.25], [1.96, 10.65, 13.71], [10.19, 4.68, 11.11], [12.82, 3.47, 13.47], [7.46, 13.08, 9.58], [11.27, 6.39, 14.22], [11.25, 0.3, 2.09], [8.12, 13.67, 3.18], [13.07, 12.13, 9.16], [8.79, 7.21, 1.86], [1.54, 6.29, 6.82], [4.41, 2.79, 9.8], [5.58, 4.75, 14.29], [14.26, 4.23, 5.08], [11.2, 11.98, 4.42], [8.32, 10.47, 6.25], [3.63, 12.16, 2.76], [6.33, 5.1, 12.07]]}}, "density": {"method": "The volume that VASP's r²SCAN+rVV10 gave after the learned potential's quench.", "known_error": "It was about 4% under the measured density in 32 chalcogenide glasses and films.", "g_per_cm3": 4.22}, "thermal_conductivity": {"method": "Calculated by the harmonic theory of Allen and Feldman, in r²SCAN+rVV10 without spin, by our plane-wave PAW DFT code. That relaxed the cell's atoms again at its volume, to 0.003 eV/Å, and found its force constants by perturbation theory, at 300 eV and Γ. They were interpolated to 4×4×4 wavevectors, with the long-ranged forces of the Born charges. A mode's diffusivity sums its couplings to the others by the heat flux, and we gave that sum's delta function a Gaussian's standard deviation of 0.38 meV, which is four spacings of the lower half of the modes. The modes have Bose–Einstein statistics, and the structure is frozen at every temperature. Anharmonicity, the long free paths of sound waves, any electrons' heat and a film's interfaces are left out.", "known_error": "It usually reads low, and it failed its check on changes. For about 35 chalcogenide glasses and films at room temperature, it gave a median of about 0.75 of the measured value, and 0.6 to 1.15 for eight in ten. Most bulk selenides read about 0.7, as did Ge₂Sb₂Te₅, the best-measured film, while one laboratory's films and two Te-rich glasses mostly read high. It followed the changes among bulk Ge–Ga–Se glasses, but among like tellurides it did worse than assuming none. Other temperatures are unchecked, and many such glasses soften or crystallise below 600 K.", "cautions": ["Some of these results are doubtful; see the notes after them."], "at_300_k_w_per_m_k": 0.135, "along_x_y_and_z_at_300_k_w_per_m_k": [0.149, 0.118, 0.137], "by_temperature_w_per_m_k": {"100 K": 0.119, "150 K": 0.128, "200 K": 0.131, "250 K": 0.133, "300 K": 0.135, "400 K": 0.136, "500 K": 0.136, "600 K": 0.137}, "notes_on_the_results": {"cautions": ["In this cell, some interpolated modes away from Γ are imaginary, and are left out."]}}, "dielectric_response": {"method": "Perturbation theory in r²SCAN+rVV10 by our DFT code, on one shifted k-point, with the ions' part from the harmonic modes at Γ. One soft mode can dominate that part in a cell.", "known_error": "These weren't checked against measurements, and defect levels in a quenched cell's gap can inflate them. In 99 chalcogenide cells the electronic constant was a median 6% above that of a method in VASP, and the static one 9%.", "electronic_dielectric_constant": 7.39, "static_dielectric_constant": 10.9, "mean_born_charges_e": {"As": 1.7, "Se": -0.96}}, "run_times": ["r²SCAN+rVV10 relaxation, perturbation theory with a field and Allen–Feldman sums in our DFT code (100 atoms): 1,126 s on 16 vCPUs (AMD EPYC)."]}